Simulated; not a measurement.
{"formula": "K2CuCr2O8·2H2O", "space_group": "P-1", "property": "Bader charges", "method": {"name": "r²SCAN+U (U = 3 eV on Cu and 1 eV on Cr), with Bader's analysis of the density", "program": "our DFT code", "known_error": "In our tests on over 100 crystals, our DFT code's and VASP's mean charges of an element differed by 0.01 e in the median, and by about 0.3 e at most, in perchlorates, where our DFT code's match a calculation with all the electrons."}, "notes": ["Sites are numbered by element in the order of the structure's list, and are given only where an element's atoms differ by 0.05 e or more.", "A Bader charge is not an oxidation state: in a salt it's usually smaller, and in an alloy it also counts how the atoms share the space.", "Our own script averages the atoms' charges, and gives any maximum of the density on a bond between two like atoms of a non-metal or metalloid to those atoms.", "The remaining notes are on the crystal's structure and ground state.", "In our tests on ten oxides and oxychlorides of divalent Cu, the gap in r²SCAN with a U missed measured ones by 0.4 eV on average, and was from 1.0 too narrow to 0.4 too wide.", "r²SCAN+U can choose the wrong magnetic order, or give one to a crystal that really has none."], "caution": "The crystal's structure or ground state is in some doubt; see the notes after the results.", "values": {"mean_charges_e": {"K": 0.88, "Cu": 1.35, "Cr": 2.19, "O": -1.01, "H": 0.64}, "charges_of_unlike_sites_e": {"O1": -1.23, "O2": -1.01, "O3": -0.99, "O4": -0.87, "O5": -0.94}, "mean_basin_volumes_Å3": {"K": 18.4, "Cu": 9.4, "Cr": 7.3, "O": 16.3, "H": 1.7}}, "structure": {"cell": {"a": 5.795, "b": 6.222, "c": 7.368, "alpha": 110.36, "beta": 95.5, "gamma": 108.04}, "sites": [["K", "2i", 0.3487, 0.6996, 0.2408], ["Cu", "1a", 0, 0, 0], ["Cr", "2i", 0.307, 0.6604, 0.7643], ["O", "2i", 0.0596, 0.9859, 0.2647], ["O", "2i", 0.089, 0.7102, 0.8907], ["O", "2i", 0.215, 0.3616, 0.6272], ["O", "2i", 0.3489, 0.8151, 0.6273], ["O", "2i", 0.4319, 0.2596, 0.0785], ["H", "2i", 0.068, 0.1404, 0.7089], ["H", "2i", 0.1064, 0.1411, 0.3829]], "relaxed_in": "r²SCAN+U (U = 3 eV on Cu and 1 eV on Cr)", "starting_structure": "a calculated one from the Open Quantum Materials Database"}, "ground_state": {"method": "r²SCAN+U", "program": "our DFT code", "energy_above_hull_meV_per_atom": 0, "magnetic_order": "antiferromagnetic", "kind_of_order_is_decided_in_this_method": false}, "notes_on_the_results": {"notes": ["The remaining notes are on the crystal's structure and ground state.", "The magnetic order is undecided, since the lowest states are too close to rank with confidence.", "The gap depends on the order: in r²SCAN+U and on the same k-points, another state, with a net moment of 1.0 μB per formula unit, has a gap that is 0.09 eV narrower."]}, "run_times": {"this_property": ["Our DFT code, r²SCAN+U single point with Bader charges (38 atoms, 105 k-points, spin-polarised): 80 s on 16 vCPUs (Intel Xeon)."]}}